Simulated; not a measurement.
{"formula": "RbYZnSe3", "space_group": "Cmcm", "property": "orbital make-up of the electronic states", "method": {"name": "r²SCAN+rVV10, with Löwdin's projections of the states", "program": "our DFT code", "known_error": "In our tests on 61 crystals, our DFT code and VASP agreed within 0.05 eV on a centre and 1 point on a share nine times in ten, but another choice of orbitals often changes a share by 10 to 60% of itself, and typically moves a centre by 0.1 eV, or by 0.3 for an early metal's d and 0.7 for a metal's p."}, "notes": ["Our DFT code projects the states on free atoms' orbitals, made orthogonal by Löwdin's method, and our own script averages over energy, so counts and shares are approximate.", "A shell's centre is the mean energy of the middle 80% of its filled states, over all its element's atoms, and its marks are the means around their 10% and 90% points. Its count includes its share of the bonds, so a formally empty shell has one too.", "In our tests against measurement (in arXiv:1505.05245 and arXiv:2007.11150), r²SCAN put the d states of Zn and Cd 1.6 to 3.2 eV too high.", "Energies are from the valence-band top, and states are counted down to −17 eV. A shell may have gaps between its marks, so its centre is a mean and needn't be a level. Weight in a distant band can pull a mark far out, and the centre too.", "The shares of the highest filled and the lowest empty state are means over any states that are degenerate with them. Those within 0.3 eV can differ, since a flatter band nearby can outweigh that state.", "The rest of the states lies in shells that aren't named, such as most elements' outer s, or in no orbital, as between the atoms. Most metals' empty p shells aren't projected on, so their neighbours' counts and shares take in part of that weight.", "The d shell of Y is wide enough to take in part of the neighbours' states, so its weight in the filled states can be too high.", "These states are calculated without spin–orbit coupling, which would split Rb 4p and Se 4p.", "The remaining notes are on the crystal's structure and ground state.", "The gap in r²SCAN+rVV10 is typically 20 to 30% too narrow, by our tests."], "structure": {"cell": {"a": 4.117, "b": 15.002, "c": 10.884}, "sites": [["Rb", "4c", 0, 0.2565, 0.25], ["Y", "4a", 0, 0, 0], ["Zn", "4c", 0, 0.5398, 0.25], ["Se", "4c", 0, 0.9399, 0.25], ["Se", "8f", 0, 0.3749, 0.5609]], "relaxed_in": "r²SCAN+rVV10", "starting_structure": "a calculated one from the Alexandria database"}, "values": {"filled_shells": {"Rb 4p": {"electrons_per_atom": 6.0, "centre_eV": -10.4, "lower_mark_eV": -10.6, "upper_mark_eV": -10.3}, "Y 4d": {"electrons_per_atom": 1.8, "centre_eV": null, "lower_mark_eV": null, "upper_mark_eV": -1.1}, "Zn 3d": {"electrons_per_atom": 10.0, "centre_eV": -6.42, "lower_mark_eV": -6.5, "upper_mark_eV": -6.3}, "Se 4p": {"electrons_per_atom": 5.0, "centre_eV": -1.78, "lower_mark_eV": -3.7, "upper_mark_eV": -0.6}}, "shares_within_0.3_eV_of_the_valence_band_top_percent": {"Se 4p": 95, "Zn 3d": 2, "Y 4d": 1, "the rest": 2}, "shares_within_0.3_eV_of_the_conduction_band_bottom_percent": {"Y 4d": 67, "Se 4p": 11, "the rest": 22}, "shares_of_the_highest_filled_state_percent": {"Se 4p": 97, "Zn 3d": 2, "the rest": 1}, "shares_of_the_lowest_empty_state_percent": {"Y 4d": 73, "Se 4p": 7, "the rest": 20}}, "ground_state": {"method": "r²SCAN+rVV10", "program": "our DFT code", "energy_above_hull_meV_per_atom": 0, "magnetic_order": "none"}, "notes_on_the_results": {"notes": ["Part of Y 4d lies far down, among the s bands, which pull its lower mark down to −11.2 eV, and can pull its centre too, which comes out at −3.02 eV, so neither is given as a value.", "The highest energy at which Rb 4p holds most of the states is −10.25 eV, and the next band begins 3.65 eV above that."]}, "run_times": {"this_property": ["Our DFT code, r²SCAN+rVV10 single point with density of states (12 atoms, 147 k-points, 980-point k-mesh for the density of states): 63 s on 16 vCPUs (Intel Xeon)."]}}